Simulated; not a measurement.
{"formula": "La3C2", "space_group": "P-3m1", "property": "one free layer's structure and bands, and the energy to peel it off the crystal", "method": {"name": "r²SCAN+rVV10", "program": "dft", "known_error": "Layers with moments or a Hubbard U are all but untested against measurement, and in our tests of r²SCAN+rVV10 on others its exfoliation energies lay within the wide scatter of measurements for three crystals and 35% under the one measurement for a fourth, and of gapless layers only graphene has been compared, whose work function it put 0.3 eV too low."}, "notes": ["The layer's values leave out spin–orbit coupling.", "r²SCAN can give a metal moments that the real one lacks, so the layer's may be false, and so may the bands that it has with them.", "The layer was relaxed with about 14 Å of vacuum between its images, keeping its symmetry, and wasn't tested for distortions or unstable vibrations. Its cell is converged to about 0.3% by its stress, with any steps made between relaxations in fixed cells.", "The space group and the ground state are the bulk crystal's, as are the sizes of the errors in the later notes, though their warnings about the method hold for the layer too."], "caution": "Some of these results are doubtful; see the notes after them.", "structure": {"free_layer": {"layer_group_in_its_standard_setting": "p-3m1", "cell": {"a": 3.786, "b": 3.786, "gamma": 120.0}, "columns": ["element", "x", "y", "height_Å"], "atoms": [["La", 0.3333, 0.6667, -3.014], ["La", 0.0, 0.0, 0.0], ["La", 0.6667, 0.3333, 3.014], ["C", 0.6667, 0.3333, -1.786], ["C", 0.3333, 0.6667, 1.786]], "relaxed_in": "r²SCAN+rVV10"}, "bulk_crystal": {"cell": {"a": 3.802, "c": 10.135}, "sites": [["La", "1a", 0, 0, 0], ["La", "2d", "1/3", "2/3", 0.2969], ["C", "2d", "1/3", "2/3", 0.8263]], "relaxed_in": "r²SCAN+rVV10", "starting_structure": "a calculated one from the Open Quantum Materials Database"}}, "values": {"exfoliation_energy_meV_per_Å2": 59.4, "exfoliation_energy_meV_per_atom": 149, "layer_band_gap_eV": 0.0, "layer_states_at_fermi_level_per_eV_per_atom": 0.41, "layer_work_function_eV": 3.19, "layer_magnetic_order": "ferromagnetic", "layer_net_moment_μB_per_formula_unit": 0.58, "layer_thickness_between_outermost_nuclei_Å": 6.03, "layer_strain_when_freed_percent": -0.4, "layer_spacing_in_the_crystal_Å": 10.13, "shortest_contact_between_layers_Å": 4.67}, "ground_state": {"method": "r²SCAN+rVV10", "program": "dft", "energy_above_hull_meV_per_atom": 61, "magnetic_order": "none"}, "notes_on_the_results": {"notes": ["Those differ slightly, which adds to the error of any difference between the runs, and can by itself fail a check.", "Unlike the crystal, the free layer has moments, from a start with parallel spins, which alone was tried.", "The shortest contact between the crystal's layers is La–La, which may be partly a chemical bond, unlike those in the van der Waals crystals of our tests."]}, "run_times": {"this_property": ["r²SCAN+rVV10 single point, 4 runs (5 atoms, 1,575 k-points): 18 to 41 s each on 4 vCPUs (AMD EPYC), summing to 2.0 min.", "r²SCAN+rVV10 single point (5 atoms, 1,575 k-points): 22 s on 16 vCPUs (AMD EPYC).", "r²SCAN+rVV10 single point, 4 runs (5 atoms, 225 k-points, cell with vacuum): from 17 s to 43 s (spin-polarised) on 4 vCPUs (AMD EPYC), summing to 2.2 min.", "r²SCAN+rVV10 relaxation in a fixed cell, 3 runs (5 atoms, 225 k-points, spin-polarised, cell with vacuum): from 46 s (4 steps) to 57 s (5 steps) on 16 vCPUs (AMD EPYC), summing to 2.5 min.", "r²SCAN+rVV10 single point with band energies (5 atoms, 225 k-points, bands at 115 k-points, spin-polarised, cell with vacuum): 23 s on 16 vCPUs (AMD EPYC).", "Together these used 70 vCPU-minutes."]}}